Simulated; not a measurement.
{"formula": "Na5NpS5", "space_group": "C2/m", "property": "magnetic ground state among collinear orders", "method": {"name": "r²SCAN", "program": "dft", "known_error": "On compounds of Ce, Yb and the actinides in our tests, it told rightly whether a magnet has a net moment or is an antiferromagnet in 29 of 41, and gave moments to 30 of 43 that have no magnetic order."}, "notes": ["The moments are spins alone, and a site's is that within a sphere whose radius is about 0.4 of its atom's shortest bond.", "A label such as S2 counts that element's sites, in the structure's order.", "The values with spin–orbit coupling rest on a further run, with no atom moved and the spins started along c. All the others leave it out. A small change in an actinide's spin doesn't show that the coupling matters little.", "A partly filled 5f shell has several states in r²SCAN, and a calculation can end in one that is up to 0.1 eV per atom above the lowest, with another gap and another ranking of the magnetic orders.", "The moments on neptunium are the spins alone, without the orbital moment, which opposes the spin and is usually as large or larger. The real moments on neptunium, and their order, may be quite different, or they may vanish.", "r²SCAN puts the filled 5f levels of neptunium too high and the empty ones too low, so the real gap may be much wider than r²SCAN's.", "With spin–orbit coupling a gap in r²SCAN is usually too narrow, so it needn't be nearer the real one than the gap without."], "structure": {"cell": {"a": 13.022, "b": 5.505, "c": 7.863, "beta": 108.57}, "sites": [["Na", "2a", 0, 0, 0], ["Na", "4i", 0.3091, 0, 0.1786], ["Na", "4i", 0.3202, 0, 0.64], ["Np", "2c", 0, 0, 0.5], ["S", "2d", 0, 0.5, 0.5], ["S", "4i", 0.1418, 0, 0.3329], ["S", "4i", 0.1532, 0, 0.8108]], "relaxed_in": "r²SCAN", "starting_structure": "a calculated one from the Open Quantum Materials Database"}, "values": {"magnetic_order": "antiferromagnetic", "kind_of_order_is_decided_in_this_method": null, "net_moment_μB_per_formula_unit": 0.0, "site_moments_μB": {"Np": [2.36, -2.36], "S2": [0.1, -0.1], "S3": [0.1, -0.1]}, "with_spin_orbit": {"sizes_of_spin_moments_μB": {"Np": 2.16}}, "without_it_on_the_same_k_points": {"sizes_of_spin_moments_μB": {"Np": 2.36}}, "list_of_orders": null}, "ground_state": {"method": "r²SCAN", "program": "dft", "energy_above_hull_meV_per_atom": 46}, "notes_on_the_results": {"notes": ["Spins are opposed in all of the Np–Np pairs at 5.50 Å and in half at 7.07 Å. The spins form alternating (110) layers, 5.0 Å apart. The pairs that S bridges at over 140° are Np–S–Np at 5.50 Å (180°), all opposed.", "This is the lowest state found from seven collinear starts. With the two compared states relaxed and with the full k-points, this state lies 2.7 meV per Np below parallel spins.", "The runs that ranked the magnetic orders may have filled the f orbitals differently. Another order may be as low or lower, so the one that is given isn't established.", "A run with spin–orbit coupling can settle in several states, so it was started both afresh and from the saved density of a run without the coupling. The two ended 5 meV per Np atom apart, which is too close to rank. The values with the coupling are those of the fresh start, and the start from the density had a gap of 0.81 eV. These starts can't rule out a still lower state. Each run that read the density was on the DFT code, and its time includes a repeat of the run that saved it."]}}